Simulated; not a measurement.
{"formula": "YAu4Al3", "space_group": "P4/mmm", "property": "orbital make-up of the electronic states", "method": {"name": "r²SCAN, with Löwdin's projections of the states", "program": "our DFT code", "known_error": "In our tests on 61 crystals, our DFT code and VASP agreed within 0.05 eV on a centre and 1 point on a share nine times in ten, but another choice of orbitals often changes a share by 10 to 60% of itself, and typically moves a centre by 0.1 eV, or by 0.3 for an early metal's d and 0.7 for a metal's p."}, "notes": ["Our DFT code projects the states on free atoms' orbitals, made orthogonal by Löwdin's method, and our own script averages over energy, so counts and shares are approximate.", "A shell's centre is the mean energy of the middle 80% of its filled states, over all its element's atoms, and its marks are the means around their 10% and 90% points. Its count includes its share of the bonds, so a formally empty shell has one too.", "Energies are from the Fermi level, and states are counted down to −12 eV, or −17 for Y 4d and Al 3p. A shell may have gaps between its marks, so its centre is a mean and needn't be a level. Weight in a distant band can pull a mark far out, and the centre too.", "Densities of states are of both spins, and are converged to about 5%, except beside narrow peaks and in dips. Those at the Fermi level are averaged over about 0.1 eV, so beside a steep edge they take in its tail.", "The rest of the states lies in shells that aren't named, such as most elements' outer s, or in no orbital, as between the atoms. Most metals' empty p shells aren't projected on, so their neighbours' counts and shares take in part of that weight.", "The d shell of Y is wide enough to take in part of the neighbours' states, so its weight in the filled states and at the Fermi level can be too high.", "These states are calculated without spin–orbit coupling, which would split Au 5d."], "structure": {"cell": {"a": 4.372, "c": 8.044}, "sites": [["Y", "1a", 0, 0, 0], ["Au", "4i", 0, 0.5, 0.3167], ["Al", "1b", 0, 0, 0.5], ["Al", "2h", 0.5, 0.5, 0.1567]], "relaxed_in": "r²SCAN", "starting_structure": "a calculated one from the Alexandria database"}, "values": {"filled_shells": {"Y 4d": {"electrons_per_atom": 2.0, "centre_eV": -2.41, "lower_mark_eV": -6.7, "upper_mark_eV": -0.3}, "Au 5d": {"electrons_per_atom": 9.6, "centre_eV": -5.33, "lower_mark_eV": -6.7, "upper_mark_eV": -3.8}, "Al 3p": {"electrons_per_atom": 2.5, "centre_eV": -3.61, "lower_mark_eV": -7.2, "upper_mark_eV": -0.6}}, "states_at_the_fermi_level_per_eV_per_atom": 0.45, "mean_states_per_eV_per_atom_in_ranges_from_the_fermi_level": {"−1.5 to 0 eV": 0.4, "−0.3 to 0 eV": 0.39, "0 to 0.3 eV": 0.45, "0 to 1.5 eV": 0.35}, "shares_at_the_fermi_level_percent": {"Al 3p": 39, "Y 4d": 29, "Au 5d": 13, "the rest": 19}, "states_at_the_fermi_level_per_eV_per_atom_of_its_element": {"Y 4d": 1.06, "Au 5d": 0.12, "Al 3p": 0.47}}, "ground_state": {"method": "r²SCAN", "program": "our DFT code", "energy_above_hull_meV_per_atom": 105, "magnetic_order": "none"}, "notes_on_the_results": {"notes": ["Within 1.5 eV of the Fermi level the density of states, per eV and atom and averaged over about 0.1 eV, is highest (0.47) at +0.10 eV. Within 1.5 eV of the Fermi level it is lowest (0.25) at the upper end of that range."]}, "run_times": {"this_property": ["Our DFT code, r²SCAN single point with density of states (8 atoms, 320 k-points, 1,800-point k-mesh for the density of states): 9 s on 16 vCPUs (AMD EPYC)."]}}